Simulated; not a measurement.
{"formula": "TlGaGeTe3", "space_group": "Cmcm", "property": "plasma frequency and Fermi velocity", "method": {"name": "r²SCAN+rVV10", "program": "The DFT code and BoltzTraP2 26.3.1", "known_error": "In our tests on 28 metals, its plasma frequencies missed the measured ones by 13% in the median and were mostly too high, most of all in the magnets Fe and FeSn, at 1.7 and 2.6 times the measured."}, "caution": "Some of these results are doubtful; see the notes after them.", "structure": {"cell": {"a": 4.296, "b": 15.025, "c": 11.163}, "sites": [["Tl", "4c", 0, 0.2434, 0.25], ["Ga", "4c", 0, 0.5413, 0.25], ["Ge", "4a", 0, 0, 0], ["Te", "4c", 0, 0.9323, 0.25], ["Te", "8f", 0, 0.3664, 0.5539]], "relaxed_in": "r²SCAN+rVV10", "starting_structure": "a calculated one from the Open Quantum Materials Database"}, "values": {"plasma_frequency_eV": null, "rms_fermi_velocity_1e5_m_per_s": null, "resistivity_times_mean_free_path_1e-16_ohm_m2": null}, "ground_state": {"method": "r²SCAN+rVV10", "program": "dft", "energy_above_hull_meV_per_atom": 40, "magnetic_order": "none"}, "notes_on_the_results": {"notes": ["BoltzTraP2 interpolated the bands from 306 irreducible k-points. The sums over the Fermi surface are at 300 K, without spin–orbit coupling. The plasma frequency is Drude's, unscreened. All electrons are taken to have one mean free path λ, which isn't calculated. Correlations that make electrons heavier are left out. The figures below failed a check, so they are only a guide, and aren't given as values.", "The plasma frequency is 0.45 eV along c, 0.34 along a and 0.16 along b, with a root mean square of 0.34. The root-mean-square velocity is 3.24 × 10⁵ m/s. On their own k-mesh, these sums have 0.013 states per eV and atom at the Fermi level.", "The resistivity times λ is 937 × 10⁻¹⁶ Ω m² along c, 1400 along a and 4800 along b, with a harmonic mean of 1500. A product of over 999 isn't given as a value, since it is only rough, and the k-mesh's noise can make it far too low.", "With under 0.02 states per eV and atom at the Fermi level the sums are unsure, since the k-meshes may miss or misjudge such small pockets of carriers.", "A plasma frequency under 0.2 eV may be mostly the k-mesh's noise.", "The remaining notes are on the crystal's structure and ground state.", "The ground state's bands, in r²SCAN+rVV10, touch or overlap only slightly, and that functional can close a real gap."]}, "run_times": {"this_property": ["r²SCAN+rVV10 single point with band energies, 5 runs (12 atoms, 144 k-points): from 12 s (bands at 64 k-points) to 45 s (bands at 320 k-points) on 16 vCPUs (Intel Xeon), summing to 2.3 min.", "BoltzTraP2, band interpolation and Boltzmann transport, 3 runs (12 atoms, 3 bands): from 3 s (64 irreducible k-points) to 4 s (120 irreducible k-points) on 4 vCPUs (AMD EPYC), summing to 10 s.", "Together these used 38 vCPU-minutes."]}}